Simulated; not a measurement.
{"formula": "NbCoSi", "space_group": "Pnma", "property": "electric field gradients and quadrupole couplings", "method": {"name": "r²SCAN", "program": "dft", "known_error": "In our tests on 74 crystals, 83 quadrupole couplings of various elements lay typically 10% from the measured ones, and within 25% four times in five, though small ones can be far off."}, "notes": ["The gradients are for atoms at rest. Vzz is the tensor's principal value of largest size. A coupling is the size of eQVzz/h, for the isotope's tabulated quadrupole moment Q (Stone, IAEA, INDC(NDS)-0833, 2021)."], "caution": "Some of these results are doubtful; see the notes after them.", "structure": {"cell": {"a": 6.214, "b": 3.638, "c": 6.998}, "sites": [["Nb", "4c", 0.0192, 0.25, 0.1805], ["Co", "4c", 0.14, 0.25, 0.5633], ["Si", "4c", 0.276, 0.25, 0.8835]], "relaxed_in": "r²SCAN", "starting_structure": "a calculated one from the Materials Project"}, "values": {"sites": {"Nb": {"Vzz_1e21_V_per_m2": -5.31, "asymmetry": 0.42, "Vzz_axis": "towards a neighbouring Co", "isotope": "93Nb", "quadrupole_coupling_size_MHz": 41.1, "highest_NQR_line_MHz": 6.75}, "Co": {"Vzz_1e21_V_per_m2": 2.31, "asymmetry": 0.07, "isotope": "59Co", "quadrupole_coupling_size_MHz": 23.4, "highest_NQR_line_MHz": 5.02}, "Si": {"Vzz_1e21_V_per_m2": 1.19, "asymmetry": 0.69}}}, "ground_state": {"method": "r²SCAN", "program": "dft", "energy_above_hull_meV_per_atom": 0, "magnetic_order": "none"}, "notes_on_the_results": {"notes": ["By Löwdin's projections, Nb's d orbitals hold 4.40 electrons, and dxy + dx²−y² − (dxz + dyz)/2 − dz² is −0.09, with z along the axis of Vzz. These counts move charge from anions to cations, so they compare only between sites with like neighbours, and to about 0.03 electron. A positive imbalance makes Vzz more positive, but uneven p orbitals, which aren't counted, often outweigh it.", "At Co and Si, a coarser mesh of k-points may change the gradient by up to a quarter, or by 0.04 × 10²¹ V/m² where it is small."]}, "run_times": {"this_property": ["r²SCAN single point with electric field gradients, 2 runs (12 atoms): 10 s (588 k-points) and 14 s (1,200 k-points) on 16 vCPUs (AMD EPYC).", "r²SCAN single point (12 atoms, 588 k-points): 15 s on 16 vCPUs (Intel Xeon).", "Together these used 10 vCPU-minutes."]}}